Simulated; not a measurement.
{"formula": "Au4ZnSn", "space_group": "P2/m", "property": "Mössbauer parameters", "of": {"nucleus": "119Sn"}, "method": {"name": "r²SCAN", "program": "dft", "known_error": "In our tests its isomer shifts missed 27 measured ones by 0.12 mm/s on average, and its splittings were typically a quarter off, and too large for tin(II)."}, "notes": ["The parameters are for atoms at rest. Velocities are for the γ ray of 23.87 keV. The splitting has the sign of eQVzz, for the excited level's tabulated quadrupole moment Q of −132 mb (Stone, IAEA, INDC(NDS)-0833, 2021).", "The isomer shift is against CaSnO₃ or SnO₂, from the density at the nucleus by a straight line that is fitted to the measured shifts of 27 sites. How well it ranks similar crystals hasn't been tested.", "Spin–orbit coupling is left out, which can move the gradients at and beside Au and Sn. In our tests it moved some heavy elements' by next to nothing, and Bi's in Bi₂Se₃ by over half."], "structure": {"cell": {"a": 3.661, "b": 3.573, "c": 8.433, "beta": 92.4}, "sites": [["Au", "2m", 0.0309, 0, 0.68], ["Au", "2n", 0.4504, 0.5, 0.1578], ["Zn", "1a", 0, 0, 0], ["Sn", "1h", 0.5, 0.5, 0.5]], "relaxed_in": "r²SCAN", "starting_structure": "a calculated one from the Alexandria database"}, "values": {"sites": {"Sn": {"isomer_shift_mm_per_s": 2.45, "quadrupole_splitting_mm_per_s": 0.82, "Vzz_1e21_V_per_m2": -9.88, "asymmetry": 0.03, "Vzz_axis": "towards a neighbouring Au"}}}, "ground_state": {"method": "r²SCAN", "program": "dft", "energy_above_hull_meV_per_atom": 75, "magnetic_order": "none"}, "notes_on_the_results": {"notes": ["By Löwdin's projections, Sn's valence shell holds 1.72 s and 2.76 p electrons, of which the p orbital along the axis of Vzz holds 1.04 electrons, and the two across it 0.86 each on average. These counts move charge from anions to cations, so they compare only between sites with like neighbours, and to about 0.03 electron. In our tests an imbalance of under 0.2 electron followed the gradient poorly. In a few test crystals an s electron was worth about +3.6 mm/s of shift, and a p electron −0.4."]}, "run_times": {"this_property": ["r²SCAN single point with electric field gradients, 2 runs (6 atoms): 16 s (1,690 k-points) and 20 s (3,520 k-points) on 16 vCPUs (AMD EPYC).", "r²SCAN single point (6 atoms, 840 k-points): 35 s on 4 vCPUs (AMD EPYC).", "Together these used 12 vCPU-minutes."]}}